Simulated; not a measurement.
{"formula": "Au2Sb3", "space_group": "R-3m", "property": "plasma frequency and Fermi velocity", "method": {"name": "r²SCAN", "program": "The DFT code and BoltzTraP2 26.3.1", "known_error": "In our tests on 28 metals, its plasma frequencies missed the measured ones by 13% in the median and were mostly too high, most of all in the magnets Fe and FeSn, at 1.7 and 2.6 times the measured."}, "notes": ["BoltzTraP2 interpolated the bands from 11964 irreducible k-points. The sums over the Fermi surface are at 300 K, without spin–orbit coupling. The plasma frequency is Drude's, unscreened. All electrons are taken to have one mean free path λ, which isn't calculated. Correlations that make electrons heavier are left out."], "structure": {"cell": {"a": 4.124, "c": 24.592}, "sites": [["Au", "6c", 0, 0, 0.3979], ["Sb", "3a", 0, 0, 0], ["Sb", "6c", 0, 0, 0.2058]], "relaxed_in": "r²SCAN", "starting_structure": "a calculated one from the Alexandria database"}, "values": {"plasma_frequency_eV": 8.74, "rms_fermi_velocity_1e5_m_per_s": 12.2, "resistivity_times_mean_free_path_1e-16_ohm_m2": 8.27, "lowest_plasma_frequency_eV": 8.58, "highest_plasma_frequency_eV": 9.06, "resistivity_times_mean_free_path_along_best_axis_1e-16_ohm_m2": 7.75, "resistivity_times_mean_free_path_along_worst_axis_1e-16_ohm_m2": 8.55}, "ground_state": {"method": "r²SCAN", "program": "dft", "energy_above_hull_meV_per_atom": 41, "magnetic_order": "none"}, "notes_on_the_results": {"notes": ["The plasma frequency is 8.58 eV in the ab plane and 9.06 along c, with a root mean square of 8.74. On their own k-mesh, these sums have 0.48 states per eV and atom at the Fermi level.", "The resistivity times λ is 8.55 × 10⁻¹⁶ Ω m² in the ab plane and 7.75 along c, with a harmonic mean of 8.27.", "The remaining notes are on the crystal's structure and ground state.", "An estimate puts this formula's other structure higher. It rests on a stored DFT result in the DFT code's r²SCAN+rVV10, shifted by a fit to the scale of the DFT code's r²SCAN. Only the shift depends on a structure that a learned potential relaxed."]}, "run_times": {"this_property": ["r²SCAN single point with band energies, 7 runs (5 atoms, 400 k-points): from 11 s (bands at 80 k-points) to 38 s (bands at 320 k-points) on 4 vCPUs (AMD EPYC), summing to 2.6 min.", "r²SCAN single point with band energies, 11 runs (5 atoms, 400 k-points): from 9 s (bands at 512 k-points) to 20 s (bands at 1,994 k-points) on 16 vCPUs (AMD EPYC), summing to 2.8 min.", "BoltzTraP2, band interpolation and Boltzmann transport, 4 runs (5 atoms, 7 bands): from 11 s (80 irreducible k-points) to 28 s (1,513 irreducible k-points) on 4 vCPUs (AMD EPYC), summing to 68 s.", "BoltzTraP2, band interpolation and Boltzmann transport, 2 runs (5 atoms, 7 bands): 78 s (4,336 irreducible k-points) and 11 min (11,964 irreducible k-points) on 32 vCPUs.", "Together these used 7.7 vCPU-hours."]}}